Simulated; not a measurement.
{"defect": "F in place of N", "place": "1.0 Å inside the electrode from interface 1", "stack": "orthorhombic Hf₀.₅Zr₀.₅O₂ between TiN(111) electrodes with 5.6 more O per nm²", "series": ["The electrode's outermost N site at interface 1, in a stack of orthorhombic Hf₀.₅Zr₀.₅O₂ between TiN(111) electrodes with 5.6 more O per nm², by what takes it", "F in place of N, in a stack of orthorhombic Hf₀.₅Zr₀.₅O₂ between TiN(111) electrodes with 5.6 more O per nm², by its depth"], "model": "The clean cell has 374 atoms and an area of 160 Å², with sides of 15.2 and 10.5 Å. It repeats the electrode and the oxide with no vacuum, so it's a shorted capacitor with two interfaces, whose outer planes of metal are 18.1 Å apart. The electrode is 7 atomic planes of rock-salt TiN(111), ending in Ti. It's strained by +1.6% and +1.3% in the plane, to fit the oxide, which has r²SCAN's lattice. The oxide has 9 O atoms beyond its formula for each interface. Its interior is polarised across the layers, from interface 2 towards interface 1, and its planes of Hf and Zr alternate. From interface 1 to 2, its planes of 12 cations have 20, 24, 25, 24, 24, 24 and 21 O atoms before, between and after them. The oxide's first layer at interface 1 is polarised the other way, which makes a head-to-head wall about 5 Å in, with an extra O atom. The learned potential PET-MAD annealed its faces from 2200 K, with springs that kept the electrode whole and the layers from mixing. r²SCAN took the lowest of 3 such stacks, tried 14 local disturbances on it (none of the last round lowered it by over 0.06 eV), and relaxed its atoms and period. It is one model, and a real interface has many structures. The Zr atoms at the head-to-head wall can trap electrons, which then count in the charge state of a defect beside them.", "method": "Plane-wave PAW DFT, with waves that fade out about a cutoff of 510 eV and end at 561, a shifted 2×2×1 k-mesh and 0.2 eV of Gaussian smearing, extrapolated to none. The meta-GGA r²SCAN relaxed all the atoms. The screened hybrid HSE06, the meta-GGA LAK and the GGA PBEsol are single points on its structures. Each functional's last run had a search for lower electronic states, and a free spin unless a note says otherwise. A hybrid gives the oxide the widest gap of these, and is the least suited to the metal. The learned potential PET-MAD relaxed 11 starts at this site. r²SCAN relaxed 1 of the resulting forms. Before r²SCAN's lowest form was chosen, another learned potential relaxed 64 distortions of the best so far, which gave no new form to try. The lattice is the clean stack's. Every formation energy includes r²SCAN's step to a 4×4×1 mesh, which is −0.02 eV. The oxide's band edges are its bulk's in the same functional, lined up by the potential at its inner atoms. The cell is neutral, so any charge on the defect comes from the electrodes, whose Fermi level sets it. Every value is for this cell's 6.3 × 10¹³ defects per cm², with no correction to a lone defect. Inside the oxide that density favours smaller charges, lowers a positive defect's levels and raises a negative one's. No value has vibrations or temperature.", "known_errors": "Against 10 measured barriers for electrons, in stacks with stoichiometric interfaces, HSE06 was 1.34 eV off on average (42% of their size), mostly too low. That failed our check, as it did no better between like cases than predicting no change. Against 8 measured barriers for electrons, in stacks with oxidised interfaces, HSE06 was 0.80 eV off on average (25% of their size), mostly too low. That failed our check, as it did no better between like cases than predicting no change. A defect's shift of the barrier had the measured sign in 9 of 9 cases in HSE06, as a median over sites, though 7 of those medians were under 0.1 eV. No formation energy or size of a shift was checked. Where this model's barriers differ from a real gate's, a defect inside the oxide can take another charge there, and its energy differs by about its charge times that. In r²SCAN, doubling the cell's area (at one k-point) lowered the formation energies of charged defects inside the oxide by 0.07 to 0.21 eV in HfO₂ (four cases, averaging 3.5% of their mean size) and by 0.4 to 0.5 eV in SiO₂ (three, 23%). It moved two in amorphous Al₂O₃ by −0.1 and +0.7 eV, the second of which had rebuilt the small cell's glass, and two at an interface by up to 0.06 eV. A harder search, from other random starts, agreed within 0.02 eV in 22 of 23 sampled cases, and lowered one O vacancy in a glass by 1.4 eV (23%). Both used only PET-MAD. Further starts from another learned potential lowered 5 of 50 cases by over 0.1 eV, by a median of 0.4 eV (19%) and up to 4.8, and the method says whether this case had those. No search annealed, so a lower form can still be missed, above all in a glass.", "notes": ["In LAK, r²SCAN and PBEsol the oxide's inner atoms hold a little charge at the Fermi level, in the tails of the electrode's states or in states of their own.", "The clean oxide has filled states of its own in its gap, 1.1 eV under the Fermi level in r²SCAN.", "With a free spin HSE06 makes a false magnet of this electrode (0.19 μB on its average atom), so its values here have no spin."], "conventions": "A formation energy exchanges atoms with F₂ molecules and N₂ molecules. Edges and peaks count from the Fermi level, and the near atoms' places from the defect, with z rising through the oxide from interface 1 to 2. The barrier runs from the Fermi level to the oxide's conduction edge. The bands' shift fades towards a far electrode because the two are shorted. The barrier's shift follows that of the bands back to the nearer interface, and a positive one raises the electrode's effective work function.", "the_site_in_the_clean_stack_in_r²SCAN": [{"atom": "N102", "bonds_angstrom": ["Ti 2.05", "Ti 2.06", "Ti 2.07", "Ti 2.10", "Ti 2.11", "Ti 2.12"], "bader_charge": -1.89}], "formation_energy_eV": {"HSE06": 0.56, "LAK": 0.46, "r²SCAN": 0.52, "PBEsol": 0.64}, "electron_barrier_of_the_clean_interface_eV": {"HSE06": 0.32, "LAK": 0.12, "r²SCAN": 0.15, "PBEsol": 0.09}, "shift_of_that_barrier_eV": {"HSE06": 0.05, "LAK": 0.03, "r²SCAN": 0.03, "PBEsol": 0.03}, "agreement_of_the_functionals": {"formation_energy": "the same sign in all, with a spread of 0.18 eV, or 33% of its mean size", "shift_of_the_barrier": "the same sign in all, with a spread of 0.02 eV"}, "relaxed_structure": {"r²SCAN": {"bonds_angstrom": {"F375": {"Ti127": 2.19, "Ti123": 2.22, "Ti122": 2.23, "Ti85": 2.4, "Ti81": 2.42, "Ti84": 2.45}}, "largest_move_of_a_host_atom_angstrom": {"within 5 Å": 0.26, "beyond": 0.05}, "near_atoms_angstrom": {"F375": [0.0, 0.0, 0.0], "Ti127": [1.66, 1.0, 1.03], "Ti123": [-1.69, 0.97, 1.07], "Ti122": [0.04, -1.95, 1.06], "Ti85": [0.01, 1.9, -1.46], "Ti81": [-1.64, -1.01, -1.46], "Ti84": [1.7, -1.01, -1.45], "O361": [1.5, -0.82, 2.14], "O145": [-0.02, 1.77, 2.21], "N118": [-2.99, -0.05, -0.17], "N103": [-1.47, 2.61, -0.17], "N107": [1.51, 2.61, -0.21], "N106": [3.02, -0.08, -0.13], "N101": [-1.49, -2.63, -0.16], "N105": [1.54, -2.63, -0.18], "N67": [1.53, 0.82, -2.52], "N63": [-1.48, 0.84, -2.56]}}}, "electrons": {"HSE06": {"oxide_edges_nearest_the_defect_in_the_clean_stack_eV": {"valence": -5.24, "conduction": 0.32}, "bader_charges": {"F375": -0.91, "Ti127": 1.72, "Ti123": 1.66, "Ti122": 1.64, "Ti85": 1.85, "Ti81": 1.84, "Ti84": 1.86}, "their_changes_from_the_clean_stack": {"Ti127": -0.08, "Ti123": -0.15, "Ti122": -0.13, "Ti85": 0.0, "Ti81": 0.0, "Ti84": 0.0}, "shift_of_the_oxide's_bands_eV_by_distance_from_that_interface": {"4 Å": 0.04, "6 Å": 0.03, "9 Å": 0.02, "12 Å": 0.01, "14 Å": 0.0}}, "LAK": {"oxide_edges_nearest_the_defect_in_the_clean_stack_eV": {"valence": -4.46, "conduction": 0.12}, "bader_charges": {"F375": -0.9, "Ti127": 1.74, "Ti123": 1.66, "Ti122": 1.66, "Ti85": 1.87, "Ti81": 1.86, "Ti84": 1.87}, "their_changes_from_the_clean_stack": {"Ti127": -0.09, "Ti123": -0.16, "Ti122": -0.13, "Ti85": 0.0, "Ti81": -0.01, "Ti84": -0.01}, "spin_on_the_near_atoms_muB": 0.22, "shift_of_the_oxide's_bands_eV_by_distance_from_that_interface": {"4 Å": 0.02, "6 Å": 0.02, "9 Å": 0.01, "12 Å": 0.01, "14 Å": 0.0}}, "r²SCAN": {"oxide_edges_nearest_the_defect_in_the_clean_stack_eV": {"valence": -4.3, "conduction": 0.15}, "bader_charges": {"F375": -0.9, "Ti127": 1.69, "Ti123": 1.63, "Ti122": 1.62, "Ti85": 1.8, "Ti81": 1.8, "Ti84": 1.8}, "their_changes_from_the_clean_stack": {"Ti127": -0.08, "Ti123": -0.14, "Ti122": -0.11, "Ti85": 0.0, "Ti81": 0.0, "Ti84": -0.01}, "spin_on_the_near_atoms_muB": 0.08, "shift_of_the_oxide's_bands_eV_by_distance_from_that_interface": {"4 Å": 0.03, "6 Å": 0.02, "9 Å": 0.01, "12 Å": 0.01, "14 Å": 0.0}}, "PBEsol": {"oxide_edges_nearest_the_defect_in_the_clean_stack_eV": {"valence": -3.78, "conduction": 0.09}, "bader_charges": {"F375": -0.88, "Ti127": 1.62, "Ti123": 1.57, "Ti122": 1.56, "Ti85": 1.71, "Ti81": 1.7, "Ti84": 1.71}, "their_changes_from_the_clean_stack": {"Ti127": -0.06, "Ti123": -0.11, "Ti122": -0.09, "Ti85": 0.0, "Ti81": 0.0, "Ti84": -0.01}, "spin_on_the_near_atoms_muB": 0.0, "shift_of_the_oxide's_bands_eV_by_distance_from_that_interface": {"4 Å": 0.03, "6 Å": 0.02, "9 Å": 0.01, "12 Å": 0.01, "14 Å": 0.0}}}, "run_times": ["search of the defect's forms with the learned potential PET-MAD (374 atoms): 203 s on 16 vCPUs (Intel Xeon).", "relaxation with r²SCAN, 2 runs (374 atoms): 123 to 1,044 s each on 32 vCPUs (AMD EPYC, AMD EPYC 9755).", "single point with r²SCAN, 3 runs (374 atoms): 703 to 4,683 s each on 32 vCPUs (AMD EPYC, Intel Xeon).", "relaxations with a learned potential, and not DFT (374 atoms): 14 s on one shared H100.", "run in the DFT code that needed a larger machine, 2 runs (374 atoms): 1,699 to 4,564 s each on 60 vCPUs (Intel Xeon).", "single point with r²SCAN (374 atoms): 5,408 s on 60 vCPUs (Intel Xeon).", "single point with HSE06, 2 runs (374 atoms): 148 to 2,319 s each on one H200.", "single point with HSE06 (374 atoms): 156 s on one H100.", "single point with LAK, 2 runs (374 atoms): 1,137 to 5,012 s each on 32 vCPUs (AMD EPYC, AMD EPYC 9755).", "single point with PBEsol, 2 runs (374 atoms): 508 to 772 s each on 32 vCPUs (AMD EPYC)."]}